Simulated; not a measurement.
{"formula": "HfTeS", "space_group": "Aem2", "property": "one free layer's structure and bands, and the energy to peel it off the crystal", "method": {"name": "r²SCAN+rVV10, with HSE06 for the gap that is marked so", "program": "dft", "known_error": "In our tests its exfoliation energies lay within the wide scatter of measurements for three crystals and 35% under the one measurement for a fourth, the gaps of 11 monolayers were on average a fifth narrower than tunnelling spectra give on a substrate (which itself narrows them), and the ionisation energies of three dichalcogenides were within 0.15 eV of the usual values on a substrate, so that with the narrow gaps their affinities came out 0.4 to 0.6 eV too large, while wide-gap BN's ionisation energy was 1.5 eV too small. Those tests were all without HSE06."}, "notes": ["The layer is polar, so its ionisation energies and affinities are for its lower face and then its upper one, by the heights in its structure.", "The layer's other figures leave out spin–orbit coupling.", "The shortest contact between the crystal's layers is S–S.", "The layer was relaxed with about 14 Å of vacuum between its images, keeping its symmetry, and wasn't tested for distortions or unstable vibrations. Its cell is converged to about 0.3% by its stress, with any steps made between relaxations in fixed cells.", "The space group and the ground state are the bulk crystal's, as are the sizes of the errors in the later notes, though their warnings about the method hold for the layer too."], "caution": "Some of these results are doubtful; see the notes after them.", "structure": {"free_layer": {"layer_group_in_its_standard_setting": "p3m1", "cell": {"a": 3.802, "b": 3.802, "gamma": 120.0}, "columns": ["element", "x", "y", "height_Å"], "atoms": [["Hf", 0.6667, 0.3333, 0.293], ["Te", 0.3333, 0.6667, -1.577], ["S", 0.0, 0.0, 1.577]], "relaxed_in": "r²SCAN+rVV10"}, "bulk_crystal": {"cell": {"a": 13.022, "b": 3.81, "c": 6.571}, "sites": [["Hf", "4c", 0.2195, 0.25, 0], ["Te", "4c", 0.3631, 0.25, 0.3343], ["S", "4c", 0.1209, 0.25, 0.6667]], "relaxed_in": "r²SCAN+rVV10", "starting_structure": "a calculated one from the Alexandria database"}}, "values": {"exfoliation_energy_meV_per_Å2": 16.3, "exfoliation_energy_meV_per_atom": 68, "exfoliation_energy_from_a_better_stacking_meV_per_Å2": 17.6, "layer_band_gap_eV": 0.19, "layer_gap_is_direct": false, "layer_least_direct_gap_eV": 0.84, "layer_valence_top_at": "Γ", "layer_conduction_bottom_at": "M", "layer_band_gap_hse06_eV": 0.47, "layer_band_gap_with_spin_orbit_eV": 0.0, "layer_ionisation_energy_eV": [4.85, 4.82], "layer_electron_affinity_eV": [4.66, 4.62], "layer_step_in_vacuum_level_eV": 0.03, "layer_magnetic_order": "none", "layer_thickness_between_outermost_nuclei_Å": 3.15, "layer_strain_when_freed_percent": {"least": -0.2, "greatest": 0.2}, "layer_spacing_in_the_crystal_Å": 6.51, "shortest_contact_between_layers_Å": 3.68}, "ground_state": {"method": "r²SCAN+rVV10", "program": "dft", "energy_above_hull_meV_per_atom": 28, "magnetic_order": "none"}, "notes_on_the_results": {"notes": ["By an estimate from runs of rigid layers, the crystal would gain 1.3 meV/Å² by sliding its layers to another stacking.", "Where the edges lie is less sure than the gap, since other valleys may come close.", "In HSE06, by the DFT code, at the same positions and without spin–orbit coupling or a dipole correction, the layer's gap is 0.47 eV, indirect by 0.74 eV. The crystal's gap in HSE06 is 0.33 eV.", "In the DFT code's r²SCAN+rVV10, with no dipole correction, the layer's gap is none, or under 0.05 eV, with spin–orbit coupling and 0.19 eV without. The coupling may have inverted the bands, which wasn't tested.", "The remaining notes are on the crystal's structure and ground state.", "Another structure of this formula, one from the Materials Project in space group P3m1, lies 8 meV per atom below the crystal.", "The ground state's bands, in r²SCAN+rVV10, touch or overlap only slightly, and that functional can close a real gap.", "Spin–orbit coupling takes the ground state's density of states at the Fermi level from 0.03 to 0.11 per eV per atom."]}, "run_times": {"this_property": ["r²SCAN+rVV10 single point, 24 runs (6 atoms, 1,125 k-points): 15 to 42 s each on 16 vCPUs (AMD EPYC), summing to 11 min.", "r²SCAN+rVV10 single point, 5 runs (3 atoms, cell with vacuum): from 6 s (64 k-points) to 27 s (225 k-points, spin-polarised) on 4 vCPUs (AMD EPYC), summing to 84 s.", "r²SCAN+rVV10 relaxation in a fixed cell, 2 runs (3 atoms, 225 k-points, cell with vacuum): 9 s (2 steps) and 14 s (6 steps) on 4 vCPUs (AMD EPYC).", "r²SCAN+rVV10 single point with band energies, 4 runs (3 atoms, 64 k-points, cell with vacuum): from 9 s (bands at 35 k-points) to 17 s (bands at 95 k-points) on 4 vCPUs (AMD EPYC), summing to 48 s.", "HSE06 single point with band energies, 2 runs (bands at 1 k-point): 17 s (3 atoms, 98 k-points, cell with vacuum) and 24 s (6 atoms, 96 k-points) on 16 vCPUs (AMD EPYC).", "r²SCAN+rVV10+SOC single point with band energies (3 atoms, 98 k-points, bands at 9 k-points, cell with vacuum): 22 s on 4 vCPUs (AMD EPYC).", "Together these used 3.4 vCPU-hours."]}}